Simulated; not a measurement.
{"formula": "ReB4", "space_group": "P6_3/mmc", "property": "relaxed structure and ground state", "method": {"name": "vdW-DF2", "program": "VASP 6.6.1", "in_general": "The crystal is relaxed with density functional theory in VASP, a plane-wave PAW code, using vdW-DF2, a nonlocal van der Waals functional, with spin. DFT starts from a learned potential's guess (PET-MAD or PET-OMat) where that lies near the starting structure, and from the starting structure too where the guess goes far. A few collinear magnetic orders are tried wherever a moment survives, and the relaxation keeps the starting symmetry unless such an order lowers it. All this is at 0 K, for perfectly ordered crystals, without zero-point energy, spin–orbit coupling or a Hubbard U. VASP gives the energies, forces and stresses, and our own optimiser moves the atoms and the cell, with the stress corrected for the finite cutoff."}, "structure": {"cell": {"a": 2.979, "c": 10.923}, "sites": [["Re", "2c", "1/3", "2/3", 0.25], ["B", "4f", "1/3", "2/3", 0.042], ["B", "4f", "1/3", "2/3", 0.6134]], "relaxed_in": "vdW-DF2", "starting_structure": "a guess, made by putting its elements into the structure of WB4 from the Open Quantum Materials Database", "before_relaxation": {"space_group": "P6_3/mmc", "cell": {"a": 2.951, "c": 10.999}, "sites": [["Re", "2c", "1/3", "2/3", 0.25], ["B", "4f", "1/3", "2/3", 0.0454], ["B", "4f", "1/3", "2/3", 0.6109]]}}, "values": {"volume_Å3_per_atom": 8.4, "density_g_per_cm3": 9.07, "formation_energy_eV_per_atom": -0.069, "band_gap_eV": 0.0, "magnetic_order": "none"}, "notes_on_the_results": {"notes": ["Relaxed ReB₄: space group P6_3/mmc, 10 atoms in the primitive cell, 8.40 Å³ per atom, 9.07 g/cm³", "Neighbours: Re has 8 B (2 at 2.27 and 6 at 2.28 Å) and 6 Re at 2.98 Å. B1 has 7 B (1 at 1.70, 3 at 1.89 and 3 at 1.95 Å) and 1 Re at 2.27 Å. B2 has 4 B (1 at 1.70 and 3 at 1.89 Å) and 3 Re at 2.28 Å.", "Formation energy: −0.069 eV per atom, from hcp Re (space group P6_3/mmc) and α-rhombohedral B (space group R-3m).", "Magnetism: no moments survive from a start with parallel spins.", "Band gap (vdW-DF2): none, so it is a metal. The density of states at the Fermi level, averaged over about 0.1 eV, is 0.21 per eV per atom."]}, "run_times": {"this_calculation": ["The learned potential PET-MAD, first guess at the structure, which DFT may not use (10 atoms): 10 s on 4 vCPUs (AMD EPYC).", "VASP, vdW-DF2 single point, 2 runs (10 atoms): 30 s (72 k-points, spin-polarised, light settings) and 51 s (676 k-points) on 16 vCPUs (AMD EPYC).", "The learned potential PET-OMat, finite-difference Hessian to precondition DFT's relaxation, 2 runs (10 atoms): 9 to 10 s each on 4 vCPUs (AMD EPYC).", "VASP, vdW-DF2 relaxation, 2 runs (10 atoms): 1.9 min (676 k-points, 3 steps) and 3.7 min (300 k-points, 5 steps) on 16 vCPUs (AMD EPYC).", "VASP, vdW-DF2 single point with band energies (10 atoms, 676 k-points, bands at 124 k-points): 3.0 min on 16 vCPUs (AMD EPYC).", "Together these used 2.7 vCPU-hours."]}}